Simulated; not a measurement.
{"subject": "Segregation of Zn to the coincidence interface of Rh(111) with TiN(001)", "series": ["Guests at the coincidence interface of Rh(111) with TiN(001), in which the guest changes", "Zn at the interfaces of Rh (fcc), in which the other material or the faces that meet changes"], "method": "Plane-wave PAW r²SCAN, at a cutoff of 510 eV, with no spin–orbit coupling, zero-point energy or entropy. The periodic cell has 184 sites and one guest for every 1.00 nm² of the interface, 9.7 Å from its images. Its size is fixed, and its second interface, whose atoms are held, is 13.3 Å away across the Rh. The learned potential PET-MAD proposed forms at the interface from 47 starts. r²SCAN relaxed 8 of those forms, mostly the likeliest to be lowest. The perfect crystal, in a cell of 108 sites, was searched likewise. The starts had the guest both on sites and in holes, and an atom that it replaces goes to the perfect crystal. A guest beside a vacancy wasn't tried, and a large one may lie lower there. Nor was it tried on the sites of the TiN or inside that, where it may lie lower. Relaxations ran to 0.015 eV/Å, looser than the program's default, on 4 k-points with a Gaussian smearing of 0.25 eV. Each energy is a single point on 25 k-points, at a smearing of 0.15 eV, with a search for lower electronic states, extrapolated to no smearing. In those the program solves a few k-points and interpolates to the rest, which isn't its default, and the search's trials take a coarser mesh. The other cells' meshes are about as dense. The other methods are such single points on r²SCAN's lowest structures, scaled to their own volume of Rh: PBEsol (480 eV, lengths × 0.9943) and RPBE (480 eV, lengths × 1.0142). Neighbours are an element's atoms up to 1.25 times as far as its nearest. A segregation energy is a form's energy less that of the guest's lowest form in the perfect crystal, so a negative one means that the interface binds it. Whether the guest would dissolve or precipitate isn't tested.", "known_errors": "In our tests on 6 cases at interfaces, twice the area moved the lowest segregation energy by 0.04 eV on average (8% of the mean size, and at most 0.11 eV), and the change in the work of separation by 0.07 eV on average (8% of the mean size, and at most 0.18 eV). Harder searches on other potentials found a form over 0.05 eV lower, in the bulk or at the interface, in none of 20 random cases, and on the faces in 4 of 20. None of those tests had a compound wire or SiO2. ", "lab_check": "Too few measurements could be compared to pass or fail our segregation energies at interfaces. Against the only one, a loosely measured enthalpy at Al's interface with Al₂O₃, r²SCAN bound the guest too weakly, by 57% of the measured size.", "clean_interface": {"method": "r²SCAN", "surface_cells_of_wire_and_partner": [16, 11], "angle_between_their_shortest_lattice_vectors_deg": 4.3, "wire_strain_percent": 0, "partner_principal_strains_percent": [2.4, -0.8], "wire_thickness_A": 13.3, "partner_thickness_A": 8.7, "wire_atoms_in_a_full_layer": 16, "wire_atoms_added_at_the_interface": 0, "wires_outer_layers": [{"atoms": 16, "spacing_from_the_partners_first_layer_A": 2.33}], "pairs_across_the_interface": {"Rh-N": {"shortest_A": 2.12, "within_2.56_A": {"pairs_per_nm2": 5.0, "mean_A": 2.19}}, "Rh-Ti": {"shortest_A": 2.45, "within_3.62_A": {"pairs_per_nm2": 45.0, "mean_A": 2.95}}}, "work_of_separation_J_m2": 2.17, "work_of_parting_one_layer_within_the_wire_J_m2": 3.82, "found_by": "learned potentials' searches over translations and the number of the wire's atoms, with the lowest forms relaxed in r²SCAN. The orientation and termination were chosen, and the interface was kept sharp."}, "in_the_perfect_crystal": [{"form": "in place of Rh", "r²SCAN": {"site_without_the_guest": {"neighbours": "12 Rh at a mean 2.69 Å", "Voronoi_volume_A3": 13.7}, "guest_to_neighbours_A": {"Rh": [2.69, 2.69, 2.69, 2.69, 2.69, 2.69, 2.69, 2.69, 2.69, 2.69, 2.69, 2.69]}, "guest_Voronoi_volume_A3": 13.7, "largest_move_of_the_host_A": 0.01, "guest_Bader_charge_e": 0.52}}], "at_the_interface": [{"form": "in place of Rh, 3.5 Å from the plane", "such_places_per_nm2": 1.0, "r²SCAN": {"site_without_the_guest": {"neighbours": "12 Rh at a mean 2.68 Å", "Voronoi_volume_A3": 13.6}, "guest_to_neighbours_A": {"Rh": [2.62, 2.64, 2.65, 2.65, 2.66, 2.69, 2.69, 2.69, 2.7, 2.71, 2.71, 2.73]}, "guest_Voronoi_volume_A3": 13.6, "largest_move_of_the_host_A": 0.06, "guest_Bader_charge_e": 0.52, "segregation_energy_eV": -0.2}}, {"form": "in place of Rh, 3.5 Å from the plane", "such_places_per_nm2": 1.0, "r²SCAN": {"site_without_the_guest": {"neighbours": "12 Rh at a mean 2.69 Å", "Voronoi_volume_A3": 13.7}, "guest_to_neighbours_A": {"Rh": [2.63, 2.64, 2.64, 2.65, 2.67, 2.68, 2.68, 2.69, 2.7, 2.72, 2.76, 2.84]}, "guest_Voronoi_volume_A3": 13.7, "largest_move_of_the_host_A": 0.06, "guest_Bader_charge_e": 0.51, "segregation_energy_eV": -0.18}}, {"form": "in place of Rh, 3.5 Å from the plane", "such_places_per_nm2": 1.0, "r²SCAN": {"site_without_the_guest": {"neighbours": "12 Rh at a mean 2.68 Å", "Voronoi_volume_A3": 13.6}, "guest_to_neighbours_A": {"Rh": [2.63, 2.64, 2.65, 2.67, 2.67, 2.69, 2.69, 2.7, 2.7, 2.71, 2.72, 2.74]}, "guest_Voronoi_volume_A3": 13.7, "largest_move_of_the_host_A": 0.07, "guest_Bader_charge_e": 0.52, "segregation_energy_eV": -0.17}}, {"form": "in place of Rh, 3.4 Å from the plane (the tightest site)", "such_places_per_nm2": 1.0, "r²SCAN": {"site_without_the_guest": {"neighbours": "12 Rh at a mean 2.68 Å", "Voronoi_volume_A3": 13.6}, "guest_to_neighbours_A": {"Rh": [2.61, 2.64, 2.65, 2.66, 2.67, 2.68, 2.68, 2.69, 2.71, 2.72, 2.72, 2.73]}, "guest_Voronoi_volume_A3": 13.6, "largest_move_of_the_host_A": 0.06, "guest_Bader_charge_e": 0.52, "segregation_energy_eV": -0.16}}, {"form": "in place of Rh, 3.5 Å from the plane", "such_places_per_nm2": 1.0, "r²SCAN": {"site_without_the_guest": {"neighbours": "12 Rh at a mean 2.68 Å", "Voronoi_volume_A3": 13.6}, "guest_to_neighbours_A": {"Rh": [2.63, 2.63, 2.66, 2.68, 2.68, 2.69, 2.69, 2.7, 2.7, 2.7, 2.7, 2.74]}, "guest_Voronoi_volume_A3": 13.6, "largest_move_of_the_host_A": 0.05, "guest_Bader_charge_e": 0.52, "segregation_energy_eV": -0.16}}, {"form": "in place of Rh, 3.5 Å from the plane", "such_places_per_nm2": 1.0, "r²SCAN": {"site_without_the_guest": {"neighbours": "12 Rh at a mean 2.68 Å", "Voronoi_volume_A3": 13.6}, "guest_to_neighbours_A": {"Rh": [2.61, 2.64, 2.66, 2.68, 2.68, 2.68, 2.69, 2.69, 2.69, 2.71, 2.71, 2.73]}, "guest_Voronoi_volume_A3": 13.6, "largest_move_of_the_host_A": 0.05, "guest_Bader_charge_e": 0.52, "segregation_energy_eV": -0.15}}, {"form": "in place of Rh, 3.2 Å from the plane (the roomiest site)", "such_places_per_nm2": 1.0, "r²SCAN": {"site_without_the_guest": {"neighbours": "12 Rh at a mean 2.73 Å", "Voronoi_volume_A3": 14.4}, "guest_to_neighbours_A": {"Rh": [2.66, 2.67, 2.68, 2.69, 2.69, 2.71, 2.73, 2.76, 2.77, 2.82, 2.84, 2.89]}, "guest_Voronoi_volume_A3": 14.5, "largest_move_of_the_host_A": 0.07, "guest_Bader_charge_e": 0.5, "segregation_energy_eV": -0.12}}], "lowest_form": {"segregation_energy_eV": {"r²SCAN": -0.2, "PBEsol": -0.23, "RPBE": -0.18}, "agreement": "The methods agree on the sign. In r²SCAN, PBEsol and RPBE the interface binds the guest. They span 0.05 eV, or 22% of the largest."}, "cohesion": {"method": "The cell is parted between its two materials by 13 Å of vacuum, with a dipole correction, and relaxed. The change in the work of separation is the guest's energy on the faces less that in its lowest form at the interface (Rice and Wang's measure), so a positive one strengthens it and a negative one embrittles it. This is ideal brittle parting, with no plasticity, and it matters only as far as the guest gathers there. r²SCAN relaxed 3 of the potential's forms on the faces. The two materials stay joined at the cell's second interface.", "lab_check": "This sort missed its lab check, of the sign of a guest's effect on adhesion. With the guest in the lowest form that counted on either face, r²SCAN (in some cases r²SCAN+rVV10) had the right sign in 12 of 13 cases where it lowers a measured adhesion, and in 6 of 11 where it raises one (3 of 11 before we found values on oxides' faces unsound, and stopped counting them). With the guest kept on the wire's face those were 9 of 13 and 9 of 11. Most of the measurements are loose, and a bare face can be far more reactive than a real one.", "doubts": ["Some of these results are doubtful; see the notes after them."], "with_the_guest_on_the_face_of_the_wire": {"form": "in place of Rh, in the outermost plane of the face of Rh", "r²SCAN": {"site_without_the_guest": {"neighbours": "9 Rh at a mean 2.68 Å"}, "guest_to_neighbours_A": {"Rh": [2.7, 2.7, 2.7, 2.71, 2.71, 2.72, 2.74, 2.75, 2.75]}, "largest_move_of_the_host_A": 0.03, "guest_Bader_charge_e": 0.4, "change_in_work_function_eV": -0.04, "segregation_energy_eV": -0.56}, "change_in_work_of_separation_eV_per_guest": {"r²SCAN": -0.36, "PBEsol": -0.41, "RPBE": -0.38}, "at_this_coverage": {"r²SCAN": {"J_m2": -0.06, "percent_of_the_clean_work": -2.7}}, "agreement": "The methods agree on the sign. In r²SCAN, PBEsol and RPBE it lowers the work of separation of the interface. They span 0.05 eV, or 12% of the largest."}, "with_the_guest_on_the_face_of_the_other_material": {"form": "added, 2.8 Å beyond the outermost plane of the face of TiN", "r²SCAN": {"guest_to_neighbours_A": {"Ti": [2.93], "N": [3.5, 3.51, 3.52, 3.57]}, "largest_move_of_the_host_A": 0.02, "guest_Bader_charge_e": -0.01, "change_in_work_function_eV": 0.03, "segregation_energy_eV": 1.83}, "change_in_work_of_separation_eV_per_guest": {"r²SCAN": 2.02, "PBEsol": 1.98, "RPBE": 1.41}, "at_this_coverage": {"r²SCAN": {"J_m2": 0.32, "percent_of_the_clean_work": 14.9}}, "agreement": "The methods agree on the sign. In r²SCAN, PBEsol and RPBE it raises the work of this parting, which isn't the easiest. They span 0.61 eV, or 30% of the largest."}, "notes_on_the_results": {"doubts": ["In r²SCAN, on the faces, the cell without the guest is magnetic, which may be an artefact."]}}, "structure": {"about": "The lowest form at the interface, relaxed in r²SCAN, in Å, from the guest outwards. The interface is normal to z.", "cell": [[-2.687, 9.309, 0.0], [-10.749, 0.0, 0.0], [0.408, 1.382, 21.998]], "atoms": "Zn 0.00 0.00 0.00; Rh -1.34 0.77 -2.11; Rh 0.02 1.51 2.16; Rh 1.38 0.77 -2.13; Rh 0.00 -1.56 -2.15; Rh 1.33 -0.78 2.17; Rh -2.68 -0.01 0.20; Rh 1.37 2.32 0.02; Rh 1.37 -2.32 -0.01; Rh -1.35 2.34 0.04; Rh -1.33 -2.36 0.10; Rh -1.25 -0.80 2.27; Rh 2.73 -0.02 0.03; Rh -2.65 -1.55 -2.05; Rh 0.02 3.08 -2.13; Rh 2.71 -1.55 -2.13; Rh 2.65 1.52 2.27; Rh 0.07 -3.10 2.23; Rh -2.57 1.49 2.51; Rh -3.99 0.78 -2.00; Rh 1.35 -0.77 -4.31; Rh 0.01 1.55 -4.31; Rh -1.33 -3.88 -2.09; Rh -2.68 3.10 -2.10; Rh -1.32 -0.78 -4.35; Rh -3.98 -2.32 0.22; Rh -3.99 2.32 0.27; Ti 0.28 0.75 4.56; Rh 1.34 -3.88 -2.14; Rh 2.73 3.11 -2.09; Rh 4.08 0.79 -2.06; Rh 0.02 4.64 0.00; Rh -1.29 3.89 2.19; Rh 3.97 -0.83 2.27; Rh 1.36 3.86 2.26; Rh 4.05 -2.34 0.04; Rh 4.06 2.34 0.12; Rh 2.71 -3.13 2.21; Rh -2.70 -3.12 2.59; Rh -4.08 -0.77 2.60; N -0.12 -1.31 4.78; Ti 1.95 -1.76 4.43; N -1.86 1.24 4.66; Ti -2.22 -0.88 4.60; Rh 2.73 1.56 -4.26; Rh -2.66 1.56 -4.33; N 2.30 0.38 4.79; Rh -5.34 0.02 0.21; Rh 0.02 -3.10 -4.37; Rh -2.68 4.65 0.07; Rh 2.71 4.66 0.07; N 0.60 2.94 4.78; Ti -0.48 -3.42 4.60; Ti -1.43 3.30 4.57; Rh -3.97 -0.76 -4.26; Ti 2.65 2.60 4.57; Rh -3.98 -3.87 -2.03; Rh -2.64 -3.09 -4.31; Rh 1.36 3.88 -4.27; Rh 4.08 -0.76 -4.23; Rh 2.69 -3.09 -4.28; Rh -1.33 3.88 -4.33; Rh 5.43 -1.53 -2.03; Rh 3.98 3.86 2.29; Rh 4.07 -3.88 -2.12; Rh -3.96 3.85 2.57; N -2.58 -2.99 4.70; Rh -5.45 1.58 2.53; Ti 4.33 0.00 4.60; Ti -3.95 1.69 4.66; N 1.58 -3.84 4.80; N -4.29 -0.48 4.70; Rh -5.33 3.10 -2.02; Rh 0.04 0.04 -6.52; Rh 5.32 -3.14 2.26; N 4.01 -2.14 4.83; N 0.23 0.81 6.76; Ti -0.13 -1.31 6.79; Rh 2.73 0.01 -6.40; Rh -5.31 1.57 -4.22; N 4.76 2.07 4.67; Rh 1.37 2.34 -6.45; N -3.57 3.79 4.68; Rh -1.30 2.36 -6.52; Rh -4.00 3.89 -4.33; Rh 1.37 -2.28 -6.55; Rh -5.32 4.65 0.23; Rh -2.66 -0.01 -6.57; Rh -1.31 -2.33 -6.61; Ti -1.85 1.23 6.78; N -2.22 -0.88 6.76; Ti 2.30 0.40 6.79; Ti 3.66 -4.21 4.53; N 1.94 -1.73 6.81; N 3.03 4.65 4.82; Ti 0.61 2.93 6.79; Rh 5.44 -3.09 -4.22; N -0.51 -3.42 6.76; N -1.48 3.35 6.74; N 2.67 2.51 6.78; Ti -2.59 -2.99 6.81; Rh 4.08 -2.32 -6.35; Rh 4.09 2.35 -6.35; Rh -3.98 -2.31 -6.46; Ti 1.59 -3.84 6.78; N -3.93 1.66 6.76; Rh 0.04 -4.63 -6.53; Rh -4.02 2.32 -6.54; Ti 6.06 -2.58 4.60; Ti -4.30 -0.47 6.80; N 4.38 -0.03 6.77; Ti 4.00 -2.13 6.80; Rh -5.31 0.03 -6.38; Rh 2.70 -4.63 -6.48; Ti -5.67 4.22 4.61; Rh -2.67 -4.65 -6.55; N 0.96 5.05 6.81; Ti 4.73 2.08 6.81; Ti -3.57 3.79 6.79; Rh -6.65 3.90 -4.22; Ti 3.03 4.63 6.83; Rh -1.25 0.85 -8.68; Ti 0.23 0.79 8.89; Rh 1.49 0.85 -8.81; Rh 0.08 -1.41 -8.87; N -0.14 -1.31 8.93; N -1.85 1.24 8.91; Rh 2.80 -1.51 -8.62; Ti -2.22 -0.85 8.89; N 2.30 0.38 8.95; Ti 1.94 -1.74 8.94; Rh -2.63 -1.62 -8.89; N 0.59 2.92 8.94; Rh 0.08 3.19 -8.87; Rh 2.76 3.14 -8.48; N 6.08 -2.57 6.79; Rh 4.10 0.80 -8.50; Ti -0.51 -3.40 8.88; Rh 5.43 -4.64 -6.34; Ti -1.48 3.34 8.86; Rh -2.60 3.13 -8.68; Ti 2.67 2.50 8.93; Rh -3.97 0.76 -8.87; Rh 1.41 -3.76 -8.89; N -5.64 4.20 6.77; N -2.59 -2.99 8.93; Rh -1.27 -3.95 -8.84; Ti -3.93 1.68 8.87; N 1.57 -3.85 8.93; N -4.30 -0.45 8.93; Ti 4.38 -0.03 8.93; N 4.01 -2.16 8.97; Rh 4.10 -3.84 -8.50; Rh 5.40 -1.52 -8.54; Ti 0.96 5.04 8.94; N -3.57 3.78 8.91; N 4.74 2.09 8.95; Rh -4.07 -3.85 -8.73; N 3.03 4.62 8.98; Rh -5.38 3.10 -8.84; N -0.18 -0.62 -10.99; Ti 0.13 1.51 -10.95; Ti 6.09 -2.57 8.94; Ti 1.87 -0.96 -10.92; Ti -2.28 -0.08 -10.96; N 2.23 1.10 -10.94; N -2.22 -0.83 10.99; Ti -0.56 -2.70 -10.98; Ti -5.65 4.19 8.91; N -1.49 3.34 10.88; N -0.52 -3.38 10.99; N 1.52 -3.17 -10.98; N 0.53 3.62 -10.96; Ti 2.60 3.25 -10.88; Ti 4.38 0.68 -10.88; N 4.38 -0.04 10.97; N -4.33 0.30 -10.99; Ti -3.93 2.42 -10.96; Ti 3.57 -3.48 -10.87; Ti -4.67 -1.87 -10.91; Ti -2.96 -4.40 -10.95; Ti 1.15 -5.30 -10.97; N -6.03 2.83 -10.96; N 5.70 -3.94 -10.97"}, "run_times": ["relaxations with the learned potential PET-MAD, which propose the guest's sites, 3 runs (108 to 184 atoms): 60 to 286 s each on 16 vCPUs (AMD EPYC, Intel Xeon).", "r²SCAN relaxation, 3 runs (108 to 109 atoms): 135 to 390 s each on 8 vCPUs (AMD EPYC, Intel Xeon).", "r²SCAN single point, with a search for lower electronic states, in the DFT code, 2 runs (108 to 184 atoms): 35 to 170 s each on one H200.", "r²SCAN single point, with a search for lower electronic states, in the DFT code, 9 runs (108 to 184 atoms): 315 to 2,589 s each on 16 vCPUs (AMD EPYC, AMD EPYC 9755, Intel Xeon).", "PBEsol stresses of the perfect crystal, for its lattice, in the DFT code (1 atoms): 6 s on 16 vCPUs (AMD EPYC).", "PBEsol single point, with a search for lower electronic states, in the DFT code (108 atoms): 144 s on 16 vCPUs (AMD EPYC).", "PBEsol single point, with a search for lower electronic states, in the DFT code, 5 runs (108 to 185 atoms): 25 to 50 s each on one H100.", "RPBE stresses of the perfect crystal, for its lattice, in the DFT code (1 atoms): 5 s on 16 vCPUs (AMD EPYC).", "RPBE single point, with a search for lower electronic states, in the DFT code (108 atoms): 782 s on 16 vCPUs (Intel Xeon).", "RPBE single point, with a search for lower electronic states, in the DFT code, 3 runs (108 to 184 atoms): 24 to 46 s each on one H200.", "r²SCAN relaxation, 10 runs (184 atoms): 221 to 687 s each on 16 vCPUs (AMD EPYC, Intel Xeon).", "PBEsol single point, with a search for lower electronic states, in the DFT code, 2 runs (184 atoms): 29 to 42 s each on one H200.", "RPBE single point, with a search for lower electronic states, in the DFT code, 4 runs (184 to 185 atoms): 34 to 50 s each on one H100.", "r²SCAN relaxation (184 atoms): 18 s on one H200.", "r²SCAN relaxation, 4 runs (184 to 185 atoms): 17 to 28 s each on one H100.", "r²SCAN single point, with a search for lower electronic states, in the DFT code, 3 runs (184 to 185 atoms): 137 to 184 s each on one H100."]}